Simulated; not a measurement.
{"subject": "Diffusion of Cl in place of Si, with one Si vacancy, along the coincidence interface of Si-terminated NiSi2(111) with O-terminated α-quartz SiO2(0001)", "series": ["Vacancies, alone or with a guest, diffusing along the coincidence interface of Si-terminated NiSi2(111) with O-terminated α-quartz SiO2(0001), in which the moving element changes", "Diffusion of Cl in place of Si, with one Si vacancy, along interfaces of NiSi2 (fluorite), in which the liner or cap changes"], "method": "Plane-wave PAW r²SCAN, at a cutoff of 540 eV, with no spin–orbit coupling, zero-point energy, tunnelling or entropy. The periodic cell has 179 sites and one defect, 10.1 Å from its images. Its size is fixed, as are the atoms at its second interface, 16.6 Å away through the NiSi2 and 10.9 Å on the other side. The perfect crystal's cell has 96 sites, and meshes that are about as dense. A learned potential proposed the defect's forms and the hops between them, some of several atoms at once, from 4.5 Å into the NiSi2, where heights are negative, to 1.0 Å beyond the interface. Any Si site of the SiO2 in that zone counted as the wire's do. The guest wasn't tried on the other sites of the SiO2 or inside that, where it may lie lower. An optimiser of ours then relaxed on r²SCAN's forces the forms that might be lowest, and the forms and saddles of the lowest routes, aiming at 0.03 eV/Å, on 4 k-points and with a Gaussian smearing of 0.25 eV. Those runs had no spin. It passed by those of the host's hops that the potential, corrected by the case's DFT results, put about 0.3 eV or more under their route's top. For some lesser hop it found only a path that stays under the route's top, and no saddle. Hops in which atoms pass from site to site in a ring round the cell, or that take an antisite about half its width from the rest of the defect, were left out. Each relaxed hop was traced from end to end, in steps that move no atom by more than about 1 Å, so a short one may have no points but its ends and its top. No frequencies were calculated. Each energy is a single point on 24 k-points, with a search for lower electronic states, extrapolated from a smearing of 0.15 eV. There the program solves a few k-points and interpolates to the rest, and the search's trials take a coarser mesh. The other methods are such single points on r²SCAN's deciding structures, on 24 k-points, scaled to their own volume of NiSi2: PBEsol (510 eV, lengths × 1.0007) and RPBE (510 eV, lengths × 1.0174). Lengths, charges and moments are r²SCAN's. A route is a chain of hops that carries Cl on without end, at least partly along the named direction, and its migration barrier is its highest point over that defect's lowest form. A guest and its vacancy or extra atom travel together, within about half the cell's width, so routes on which they part are left out. Of the host's atoms only Si was sent from site to site, so forms and routes with antisites weren't sought, though any that turned up count. They could raise or lower the barrier. Each migration barrier counts from the lowest state in its own cell, so where the interface binds the mover it can have a higher one than the crystal and still carry more.", "known_errors": "In random cases without a gap, a second search, twice as hard and on another potential, changed the easiest direction's value by 0.03 eV on average (2% of the mean value), and by over 0.1 eV in 4 of 32, and the other direction's by 0.02 eV on average (1% of the mean value), and by over 0.1 eV in 3 of 32. In tests, mostly of metals' grain boundaries, a new search in a cell of about twice the area changed the easiest direction's value by 0.15 eV on average (8% of the mean value), and by over 0.1 eV in 7 of 12, and the other direction's by 0.13 eV on average (6% of the mean value), and by over 0.1 eV in 3 of 11. One ordered boundary or interface at 0 K isn't a real one, which is more disordered and has many routes. ", "lab_check": "This sort missed its lab check, of activation energies along wires' interfaces. Differences between liners or caps were off by 0.39 eV, or 128% of their measured size. Real liners and caps are often amorphous, and ours are crystals.", "clean_interface": {"method": "r²SCAN", "surface_cells_of_wire_and_partner": [7, 4], "angle_between_their_shortest_lattice_vectors_deg": 19.1, "wire_strain_percent": 0, "partner_principal_strains_percent": [2.4, 2.4], "wire_thickness_A": 16.6, "partner_thickness_A": 10.9, "wire_atoms_in_a_full_layer": 21, "wire_atoms_added_at_the_interface": 6, "wires_outer_layers": [{"atoms": 27, "spacing_from_the_partners_first_layer_A": 3.17}], "pairs_across_the_interface": {"Ni-O": {"shortest_A": 3.16}, "Ni-Si": {"shortest_A": 3.82}, "Si-O": {"shortest_A": 1.61, "within_2.12_A": {"pairs_per_nm2": 9.1, "mean_A": 1.64}}, "Si-Si": {"shortest_A": 3.04}}, "a_layer_of_the_wire": "It has 3 planes, over which its values are means. The outermost plane is 1.77 Å from the partner's first layer.", "work_of_separation_J_m2": 5.64, "parted_face": "The faces keep the interface's own arrangement or number of atoms, so they aren't both perfect.", "work_of_adhesion_against_a_perfect_face_J_m2": 4.92, "work_of_parting_one_layer_within_the_wire_J_m2": 2.64, "bonds_that_the_partners_bare_face_formed_A": {"O-O": [1.61, 1.61, 1.61, 1.62]}, "partner": "Every layer of it has distorted, by 0.22 to 0.83 Å.", "found_by": "learned potentials' searches over translations and the number of the wire's formula units, with the lowest forms relaxed in r²SCAN. The orientation and termination were chosen, and the interface was kept sharp.", "antisites": "The clean interface already has Ni on a site of the crystal's Si (4.9 Å from the plane). Sites here are named by their atoms in the clean cell. So a guest or vacancy in such an atom's place is really on the other sublattice, and its binding includes that antisite's removal, while the other element in its place restores the crystal's order."}, "doubts": ["Some of these results are doubtful; see the notes after them."], "in_the_perfect_crystal": [{"defect": "Cl in place of Si, with one Si vacancy", "searched": {"PET-MAD": {"starts": 109, "forms": 14, "paths": 148}, "r²SCAN": {"forms": 3, "paths": 3, "further_tops_looked_at": 4}}, "forms": [{"form": "A", "Cl": {"neighbours_A": {"Ni": [2.17, 2.17]}, "next_atom_beyond_those_A": 2.88, "Voronoi_volume_A3": 18.4, "from_the_nearest_Si_site_A": 1.33, "Bader_charge_e": -0.6}, "emptiest_Si_site_before_it_was_emptied": {"neighbours_A": {"Ni": [2.33, 2.33, 2.33, 2.33], "Si": [2.69, 2.69, 2.69, 2.69, 2.69, 2.69]}, "next_atom_beyond_those_A": 3.81, "Voronoi_volume_A3": 14.0}, "nearest_atom_to_that_site_now_A": 1.42, "Cl_to_that_A": 1.42, "over_the_lowest_form_eV": {"r²SCAN": 0.0}}, {"form": "B", "Cl": {"neighbours_A": {"Si": [2.16], "Ni": [2.2, 2.25]}, "next_atom_beyond_those_A": 2.79, "Voronoi_volume_A3": 16.4, "from_the_nearest_Si_site_A": 1.03, "Bader_charge_e": -0.75}, "emptiest_Si_site_before_it_was_emptied": {"neighbours_A": {"Ni": [2.33, 2.33, 2.33, 2.33], "Si": [2.69, 2.69, 2.69, 2.69, 2.69, 2.69]}, "next_atom_beyond_those_A": 3.81, "Voronoi_volume_A3": 14.0}, "nearest_atom_to_that_site_now_A": 2.16, "Cl_to_that_A": 3.05, "over_the_lowest_form_eV": {"r²SCAN": 1.45}}], "main_hops": [{"hop": 1, "between_forms": ["B", "B"], "atoms_that_move_A": [["Cl", 1.16]], "Cl_at_the_top": {"neighbours_A": {"Ni": [2.22, 2.23], "Si": [2.25]}, "next_atom_beyond_those_A": 2.68, "Voronoi_volume_A3": 15.9, "Bader_charge_e": -0.73}, "top_over_its_two_ends_eV": {"r²SCAN": [0.04, 0.04]}, "top_over_the_lowest_form_eV": {"r²SCAN": 1.49}}, {"hop": 2, "between_forms": ["A", "B"], "atoms_that_move_A": [["Si", 2.17]], "Si_at_the_top": {"neighbours_A": {"Ni": [2.15, 2.21], "Cl": [2.28]}, "next_atom_beyond_those_A": 2.75, "Voronoi_volume_A3": 15.7, "Bader_charge_e": 0.81}, "top_over_its_two_ends_eV": {"r²SCAN": [1.8, 0.35]}, "top_over_the_lowest_form_eV": {"r²SCAN": 1.8}}], "lowest_route_in_any_direction": {"hops_in_a_repeat": 14, "repeat_A": 5.39, "highest_hop": 2, "migration_barrier_eV": {"r²SCAN": 1.8, "PBEsol": 1.6, "RPBE": 1.55}}}], "at_the_interface": [{"defect": "Cl in place of Si, with one Si vacancy", "searched": {"PET-MAD": {"starts": 724, "forms": 339, "paths": 429}, "r²SCAN": {"forms": 44, "paths": 18, "further_tops_looked_at": 39}}, "forms": [{"form": "A", "Cl": {"height_A": -0.76, "neighbours_A": {"Si": [2.12], "Ni": [2.28]}, "next_atom_beyond_those_A": 2.77, "Voronoi_volume_A3": 23.3, "from_the_nearest_Si_site_A": 2.06, "Bader_charge_e": -0.75}, "emptiest_Si_site_before_it_was_emptied": {"height_A": -2.13, "neighbours_A": {"Ni": [2.33, 2.35, 2.39], "Si": [2.38, 2.55, 2.62, 2.83]}, "next_atom_beyond_those_A": 3.24, "Voronoi_volume_A3": 17.3}, "nearest_atom_to_that_site_now_A": 2.31, "Cl_to_that_A": 2.42, "host_atoms_well_off_their_sites": 1, "over_the_lowest_form_eV": {"r²SCAN": 0.0}}, {"form": "B", "Cl": {"height_A": -1.1, "neighbours_A": {"Ni": [2.33, 2.42]}, "next_atom_beyond_those_A": 2.93, "Voronoi_volume_A3": 24.9, "from_the_nearest_Si_site_A": 1.16, "Bader_charge_e": -0.56}, "emptiest_Si_site_before_it_was_emptied": {"height_A": -2.08, "neighbours_A": {"Ni": [2.25, 2.3, 2.32, 2.36], "Si": [2.59, 2.66, 2.71, 2.81]}, "next_atom_beyond_those_A": 3.28, "Voronoi_volume_A3": 15.9}, "nearest_atom_to_that_site_now_A": 2.32, "Cl_to_that_A": 4.2, "over_the_lowest_form_eV": {"r²SCAN": 0.01}}, {"form": "C", "Cl": {"height_A": -0.46, "neighbours_A": {"Si": [2.18], "Ni": [2.52]}, "next_atom_beyond_those_A": 2.94, "Voronoi_volume_A3": 22.6, "from_the_nearest_Si_site_A": 1.81, "Bader_charge_e": -0.74}, "emptiest_Si_site_before_it_was_emptied": {"height_A": -0.68, "neighbours_A": {"Si": [2.36, 2.38, 2.4, 2.42], "Ni": [2.41]}, "next_atom_beyond_those_A": 3.05, "Voronoi_volume_A3": 16.7}, "nearest_atom_to_that_site_now_A": 2.04, "Cl_to_that_A": 4.53, "host_atoms_well_off_their_sites": 3, "over_the_lowest_form_eV": {"r²SCAN": 0.11}}, {"form": "D", "Cl": {"height_A": -1.79, "neighbours_A": {"Ni": [2.21, 2.28]}, "next_atom_beyond_those_A": 2.79, "Voronoi_volume_A3": 20.4, "from_the_nearest_Si_site_A": 1.25, "Bader_charge_e": -0.57}, "emptiest_Si_site_before_it_was_emptied": {"height_A": -3.48, "neighbours_A": {"Ni": [2.3, 2.31, 2.33, 2.4], "Si": [2.57, 2.62, 2.63, 2.74, 2.76, 2.78]}, "next_atom_beyond_those_A": 3.71, "Voronoi_volume_A3": 14.0}, "nearest_atom_to_that_site_now_A": 1.99, "Cl_to_that_A": 1.99, "over_the_lowest_form_eV": {"r²SCAN": 1.28}}, {"form": "E", "Cl": {"height_A": -0.33, "neighbours_A": {"Si": [2.17, 2.34]}, "next_atom_beyond_those_A": 2.84, "Voronoi_volume_A3": 21.8, "from_the_nearest_Si_site_A": 1.81, "Bader_charge_e": -0.79}, "emptiest_Si_site_before_it_was_emptied": {"height_A": -2.19, "neighbours_A": {"Ni": [2.3, 2.34, 2.36, 2.38], "Si": [2.39, 2.52, 2.57]}, "next_atom_beyond_those_A": 2.9, "Voronoi_volume_A3": 15.4}, "nearest_atom_to_that_site_now_A": 2.1, "Cl_to_that_A": 3.73, "over_the_lowest_form_eV": {"r²SCAN": 1.88}}], "main_hops": [{"hop": 1, "between_forms": ["D", "E"], "atoms_that_move_A": [["Cl", 2.68]], "Cl_at_the_top": {"height_A": -0.96, "neighbours_A": {"Si": [2.26]}, "next_atom_beyond_those_A": 2.81, "Voronoi_volume_A3": 21.0, "Bader_charge_e": -0.71}, "top_over_its_two_ends_eV": {"r²SCAN": [1.43]}}], "lowest_route_along_[-101]": {"hops_in_a_repeat": 27, "repeat_A": {"[-101]": 7.62, "[1-21]": 6.6}, "highest_hop": 1}, "lowest_route_along_[1-21]": {"hops_in_a_repeat": 27, "repeat_A": {"[-101]": 7.62, "[1-21]": 6.6}, "highest_hop": 1}}], "result": {"in the perfect crystal": {"migration_barrier_eV": {"r²SCAN": 1.8, "PBEsol": 1.6, "RPBE": 1.55}}, "easiest_top_over_the_lowest_state_in_the_perfect_crystal_eV": {"r²SCAN": 1.46, "PBEsol": 1.16, "RPBE": 0.82}, "with_the_segregation_energy_counted": {"about": "That difference plus the segregation energy is the change in the activation energy of the flux that this defect carries, while it's dilute and in equilibrium with the perfect crystal. A strongly bound one soon fills its sites, and then gains less. Another defect may carry more.", "easiest_direction_less_the_perfect_crystal_eV": {"r²SCAN": -0.34, "PBEsol": -0.45, "RPBE": -0.73}, "agreement": "The methods agree on the sign. In r²SCAN, PBEsol and RPBE that flux has a lower activation energy along the interface. They span 0.39 eV, or 53% of the largest."}, "log10_rates": {"about": "The common logarithm of (kT/h) exp(−E/kT), per second, with that migration barrier as E. The prefactor is assumed, and entropies and correlation are left out, so it may be off by a few powers of ten. It's for a defect that is already there.", "at_100_C": {"easiest direction": {"r²SCAN": -23.7, "PBEsol": -21.5, "RPBE": -19.4, "spread": 4.3}, "perfect crystal": {"r²SCAN": -11.4, "PBEsol": -8.7, "RPBE": -8.0, "spread": 3.4}}, "at_400_C": {"easiest direction": {"r²SCAN": -7.1, "PBEsol": -5.9, "RPBE": -4.7, "spread": 2.4}, "perfect crystal": {"r²SCAN": -0.3, "PBEsol": 1.2, "RPBE": 1.5, "spread": 1.8}}}}, "structures": {"of": "Cl in place of Si, with one Si vacancy, at the interface, relaxed in r²SCAN", "cell_A": [[9.52, 3.2978, 0.0], [-7.616, 6.5957, 0.0], [-0.1953, -0.3357, 27.5296]], "interface_at_z_A": 13.76, "symbols": "Ni Ni Ni Ni Ni Ni Ni O O O O O O O O Si Si Si Si Si Si Si Si Si Si Si Si Si Si Si Si Si Si Ni Ni Ni Ni Ni Ni Ni Ni Ni Ni Ni Ni Ni Ni Ni Ni Ni Ni Ni Ni Ni Ni Ni Ni Ni Ni Ni Ni O O O O O O O O O O O O O O O O O O O O O O O O O O O O O O O O O O O O O O O O Ni Ni Si Si Si Si Si Si Si Si Si Si Si Si Si Si Si Si Si Si Si Si Si Si Si Si Si Si Si Si Si Si Si Si Si Si Si Si Si Si Si Si Si Si Si Si Si Si Si Si Si Si Si Si Si Si Si Si Si Si Si Si Si Si Si Si Si Si Si Si Si Si Si Si Si Si Cl", "lowest_form_A": [[-1.74, 1.22, 26.25], [-3.65, 4.5, 26.31], [2.08, 1.29, 26.14], [0.28, 4.61, 26.12], [-1.82, 7.69, 25.91], [4.02, 4.52, 26.15], [2.06, 7.89, 26.2], [3.27, 1.29, 23.21], [-1.68, 4.64, 23.58], [7.64, 2.52, 23.68], [2.84, 5.8, 23.77], [3.87, 3.5, 24.17], [0.03, 6.48, 23.38], [-0.31, 2.35, 23.74], [-5.04, 5.41, 23.82], [0.15, 2.38, 25.32], [-0.93, 5.78, 24.53], [3.78, 1.88, 24.68], [2.15, 5.79, 25.29], [0.15, 8.96, 25.32], [5.96, 5.67, 25.54], [-5.51, 5.62, 25.4], [-1.65, 3.48, 26.82], [-3.66, 6.7, 26.82], [2.12, 3.44, 26.84], [0.16, 6.78, 26.8], [5.87, 3.31, 26.74], [3.95, 6.72, 26.77], [0.19, 0.18, 26.76], [-4.75, 6.44, 22.61], [-1.24, 3.28, 22.79], [-0.02, 7.9, 22.6], [3.39, 4.51, 22.95], [0.38, 0.51, 1.69], [-1.49, 3.8, 1.71], [-3.44, 7.12, 1.71], [2.29, 3.8, 1.72], [0.36, 7.11, 1.67], [6.08, 3.75, 1.63], [4.2, 7.06, 1.63], [-5.36, 5.99, 4.74], [0.37, 2.72, 4.76], [-1.54, 6.03, 4.74], [4.18, 2.72, 4.76], [2.27, 6.03, 4.73], [0.35, 9.33, 4.73], [6.07, 6.01, 4.72], [-3.37, 4.98, 7.76], [2.25, 1.59, 7.79], [0.4, 4.95, 7.75], [-1.54, 8.24, 7.83], [4.16, 4.84, 7.76], [2.14, 8.27, 7.8], [-1.58, 1.66, 7.79], [-1.6, 3.81, 10.74], [-3.5, 7.09, 10.85], [2.26, 3.84, 10.76], [0.34, 7.24, 10.9], [5.98, 3.93, 10.81], [4.13, 7.13, 11.44], [0.39, 0.56, 10.78], [4.44, 2.07, 14.7], [0.15, 4.94, 15.34], [-0.15, 0.16, 14.54], [5.29, 6.59, 14.74], [2.11, 3.19, 14.57], [-2.02, 6.26, 14.47], [6.83, 4.26, 14.8], [2.92, 7.6, 14.52], [-3.97, 6.54, 16.12], [0.44, 2.78, 16.64], [0.78, 8.14, 15.99], [5.05, 4.74, 16.6], [2.36, 4.72, 16.65], [-1.71, 7.75, 16.66], [-2.24, 3.01, 16.36], [-6.43, 5.88, 16.64], [2.51, 0.76, 18.34], [-0.89, 4.52, 18.07], [7.31, 2.87, 18.07], [3.73, 5.79, 18.58], [3.71, 3.15, 18.2], [0.26, 6.91, 18.22], [-1.24, 1.97, 18.53], [-4.51, 4.79, 18.08], [4.19, 1.58, 20.18], [0.87, 5.14, 19.98], [-0.41, 0.03, 19.96], [-3.98, 3.33, 20.24], [1.73, 2.66, 19.91], [-1.63, 6.17, 19.89], [6.61, 4.21, 20.26], [3.22, 7.9, 19.97], [-3.47, 6.06, 21.69], [-0.36, 3.47, 21.44], [1.3, 8.02, 21.69], [4.6, 4.8, 21.93], [2.14, 3.97, 22.1], [-1.42, 7.94, 21.79], [-2.59, 2.53, 22.35], [-6.12, 6.5, 21.75], [4.18, 4.8, 12.43], [4.14, 7.18, 8.83], [2.28, 1.61, 0.86], [0.41, 4.9, 0.85], [-1.56, 8.14, 0.72], [4.18, 4.84, 0.84], [2.27, 8.2, 0.89], [-1.53, 1.6, 0.92], [-3.39, 4.93, 0.96], [0.39, 2.7, 2.43], [-1.53, 6.01, 2.42], [4.18, 2.7, 2.43], [2.27, 6.01, 2.4], [0.37, 9.3, 2.4], [6.1, 5.97, 2.39], [-5.35, 5.98, 2.4], [-3.46, 7.11, 4.0], [2.28, 3.81, 4.01], [0.37, 7.12, 3.98], [6.07, 3.81, 3.95], [4.17, 7.1, 3.96], [0.36, 0.52, 4.0], [-1.53, 3.82, 4.0], [2.27, 1.58, 5.52], [0.38, 4.94, 5.5], [-1.54, 8.22, 5.53], [4.17, 4.93, 5.5], [2.25, 8.22, 5.52], [-1.56, 1.64, 5.51], [-3.45, 4.91, 5.5], [-1.51, 6.06, 7.07], [4.16, 2.69, 7.09], [2.35, 6.1, 7.15], [0.32, 9.36, 7.07], [5.97, 6.09, 7.15], [-5.38, 5.9, 7.18], [0.36, 2.73, 7.08], [-3.42, 7.12, 8.61], [2.25, 3.83, 8.55], [0.35, 7.13, 8.67], [6.04, 3.84, 8.59], [4.1, 2.68, 11.52], [0.33, 0.53, 8.56], [-1.52, 3.88, 8.54], [0.35, 4.99, 10.12], [-1.58, 8.26, 10.25], [4.02, 5.19, 10.1], [-1.56, 1.61, 10.11], [-3.63, 4.83, 10.14], [2.28, 1.64, 10.12], [3.62, 3.24, 13.9], [2.38, 8.16, 10.18], [7.93, 2.93, 11.65], [6.16, 6.03, 11.71], [4.01, 6.69, 13.68], [0.4, 2.79, 11.49], [1.29, 3.88, 15.79], [-2.72, 7.32, 15.49], [6.1, 5.48, 15.62], [2.16, 8.73, 15.4], [-4.99, 6.14, 17.3], [-0.99, 3.06, 17.4], [-0.24, 8.09, 17.24], [3.73, 4.6, 17.52], [3.03, 2.04, 19.17], [-0.35, 5.67, 19.06], [7.81, 3.9, 19.22], [4.39, 7.12, 19.22], [1.11, 3.8, 20.87], [-2.48, 7.08, 20.9], [5.92, 5.36, 21.18], [2.35, 8.92, 20.87], [-0.86, 5.21, 14.1], [8.09, 4.12, 13.75], [-5.39, 6.08, 11.66], [-1.32, 3.18, 13.01], [0.53, 6.38, 13.0]], "top_of_the_easiest_route_A": [[-1.74, 1.22, 26.25], [-3.65, 4.5, 26.31], [2.08, 1.29, 26.14], [0.28, 4.61, 26.12], [-1.82, 7.69, 25.91], [4.02, 4.52, 26.15], [2.06, 7.89, 26.2], [3.27, 1.29, 23.21], [-1.68, 4.64, 23.58], [7.64, 2.52, 23.68], [2.84, 5.8, 23.77], [3.87, 3.5, 24.17], [0.03, 6.48, 23.38], [-0.31, 2.35, 23.74], [-5.04, 5.41, 23.82], [0.15, 2.38, 25.32], [-0.93, 5.78, 24.53], [3.78, 1.88, 24.68], [2.15, 5.79, 25.29], [0.15, 8.96, 25.32], [5.96, 5.67, 25.54], [-5.51, 5.62, 25.4], [-1.65, 3.48, 26.82], [-3.66, 6.7, 26.82], [2.12, 3.44, 26.84], [0.16, 6.78, 26.8], [5.87, 3.31, 26.74], [3.95, 6.72, 26.77], [0.19, 0.18, 26.76], [-4.75, 6.44, 22.61], [-1.24, 3.28, 22.79], [-0.02, 7.9, 22.6], [3.39, 4.51, 22.95], [0.42, 0.45, 1.69], [-1.45, 3.73, 1.71], [-3.39, 7.05, 1.71], [2.32, 3.74, 1.72], [0.4, 7.04, 1.68], [6.12, 3.69, 1.64], [4.24, 7.0, 1.64], [-5.27, 5.88, 4.74], [0.44, 2.6, 4.77], [-1.45, 5.9, 4.76], [4.22, 2.6, 4.76], [2.34, 5.92, 4.75], [0.43, 9.21, 4.73], [6.14, 5.89, 4.74], [-3.24, 4.81, 7.79], [2.33, 1.41, 7.82], [0.54, 4.75, 7.8], [-1.45, 8.07, 7.77], [4.27, 4.66, 7.76], [2.31, 8.14, 7.79], [-1.48, 1.49, 7.82], [-1.38, 3.61, 10.77], [-3.32, 6.81, 10.86], [2.45, 3.65, 10.87], [0.66, 6.94, 10.8], [6.13, 3.79, 10.94], [4.38, 7.04, 11.4], [0.5, 0.34, 10.89], [4.21, 2.0, 14.68], [0.33, 5.36, 14.75], [-0.2, 0.08, 14.58], [5.31, 6.69, 14.72], [2.06, 3.32, 14.6], [-2.15, 6.22, 14.56], [6.93, 4.43, 14.93], [2.91, 7.59, 14.4], [-3.36, 6.85, 16.74], [0.11, 3.23, 16.35], [1.4, 8.25, 16.5], [4.85, 4.75, 16.43], [2.18, 4.93, 16.62], [-1.2, 8.17, 16.1], [-2.54, 3.14, 16.61], [-5.8, 6.12, 16.14], [2.37, 0.84, 18.37], [-1.06, 4.27, 18.45], [7.32, 2.6, 18.34], [3.72, 5.88, 18.5], [3.55, 3.24, 18.12], [0.01, 6.61, 17.88], [-1.08, 1.66, 18.15], [-4.52, 4.9, 18.12], [4.14, 1.7, 20.16], [0.81, 5.28, 20.02], [-0.52, 0.22, 20.18], [-4.2, 3.47, 20.36], [1.66, 2.78, 19.89], [-1.68, 6.34, 19.83], [6.55, 4.48, 20.04], [3.03, 8.03, 19.8], [-3.47, 6.13, 21.66], [-0.38, 3.53, 21.45], [1.3, 8.01, 21.69], [4.62, 4.77, 21.93], [2.14, 4.02, 22.08], [-1.44, 8.0, 21.8], [-2.59, 2.55, 22.29], [-6.12, 6.47, 21.74], [4.15, 4.82, 12.46], [4.3, 6.93, 8.82], [2.32, 1.56, 0.86], [0.44, 4.85, 0.85], [-1.53, 8.1, 0.72], [4.21, 4.78, 0.84], [2.31, 8.14, 0.9], [-1.49, 1.54, 0.93], [-3.35, 4.86, 0.96], [0.44, 2.63, 2.44], [-1.48, 5.94, 2.43], [4.22, 2.63, 2.43], [2.31, 5.94, 2.41], [0.42, 9.23, 2.4], [6.15, 5.9, 2.4], [-5.3, 5.92, 2.4], [-3.37, 7.0, 4.0], [2.33, 3.71, 4.01], [0.43, 7.02, 3.98], [6.13, 3.7, 3.96], [4.24, 6.99, 3.97], [0.44, 0.41, 4.0], [-1.46, 3.7, 4.01], [2.34, 1.46, 5.54], [0.47, 4.8, 5.53], [-1.47, 8.1, 5.51], [4.24, 4.8, 5.51], [2.34, 8.11, 5.52], [-1.49, 1.51, 5.54], [-3.36, 4.78, 5.53], [-1.38, 5.89, 7.1], [4.25, 2.52, 7.1], [2.46, 5.94, 7.18], [0.43, 9.19, 7.1], [6.08, 5.91, 7.17], [-5.22, 5.76, 7.17], [0.46, 2.55, 7.09], [-3.3, 6.98, 8.63], [2.42, 3.61, 8.61], [0.44, 6.99, 8.59], [6.16, 3.6, 8.68], [0.44, 0.37, 8.64], [-1.4, 3.68, 8.54], [0.53, 4.74, 10.14], [0.5, 9.09, 11.43], [4.27, 4.91, 10.07], [2.62, 7.97, 10.13], [-1.46, 1.4, 10.14], [-3.4, 4.64, 10.14], [2.49, 1.44, 10.21], [-1.28, 5.92, 11.49], [3.55, 3.29, 13.92], [2.32, 5.82, 11.66], [6.32, 5.88, 11.76], [4.1, 6.76, 13.62], [0.57, 2.56, 11.57], [1.15, 4.22, 15.59], [-2.54, 7.48, 15.51], [6.02, 5.56, 15.66], [2.44, 8.79, 15.4], [-4.75, 6.3, 17.34], [-1.13, 3.08, 17.39], [-0.03, 8.07, 17.21], [3.57, 4.7, 17.44], [2.94, 2.14, 19.15], [-0.46, 5.64, 19.07], [7.8, 3.9, 19.19], [4.28, 7.23, 19.2], [1.08, 3.91, 20.87], [-2.52, 7.2, 20.89], [5.86, 5.46, 21.15], [2.29, 8.98, 20.88], [-1.02, 5.35, 13.8], [8.13, 4.19, 13.83], [-5.2, 5.97, 11.75], [-1.24, 3.12, 13.06], [6.32, 2.31, 12.8]]}, "notes_on_the_results": {"doubts": ["For Cl in place of Si, with one Si vacancy, at the interface: in this narrow cell it can travel through its periodic image, by a closed row of displaced atoms or by leaving a part of itself behind, which is no lone defect's route. Such forms, and the hops whose proposed paths do so, were set aside. ", "For Cl in place of Si, with one Si vacancy, at the interface: the host can rebuild around it into a structure that is 0.55 eV lower in r²SCAN, at the relaxations' settings. That was set aside, so its forms here are only metastable, and a route through rebuilt ones might have a lower top.", "At the interface a lone Si vacancy's lowest form has antisites in r²SCAN. Those weren't sought systematically beside the guest, so the pair may be only metastable, and its values don't compare with that vacancy's."]}, "run_times": ["search for forms and paths on the learned potential PET-MAD, 2 runs (178 atoms): 4,431 to 13,507 s each on 16 vCPUs (AMD EPYC).", "r²SCAN relaxations of forms, paths and saddles in the DFT code, 25 runs (178 atoms): 15 to 374 s each on one H100.", "force constants on the learned potential PET-MAD, from which DFT's optimiser starts, 18 runs (178 atoms): 50 to 708 s each on 8 vCPUs (AMD EPYC, Intel Xeon).", "search for forms and paths on the learned potential PET-MAD, 25 runs (95 to 178 atoms): 2 to 3,724 s each on 8 vCPUs (AMD EPYC, Intel Xeon).", "r²SCAN single point, with a search for lower electronic states, in the DFT code, 9 runs (178 atoms): 44 to 56 s each on one H100.", "PBEsol stresses of the perfect crystal, for its lattice, in the DFT code (3 atoms): 6 s on 16 vCPUs (AMD EPYC).", "PBEsol single point, with a search for lower electronic states, in the DFT code, 7 runs (178 atoms): 23 to 26 s each on one H100.", "RPBE stresses of the perfect crystal, for its lattice, in the DFT code (3 atoms): 6 s on 16 vCPUs (AMD EPYC).", "RPBE single point, with a search for lower electronic states, in the DFT code, 7 runs (178 atoms): 24 to 34 s each on one H100.", "r²SCAN single point, with a search for lower electronic states, in the DFT code (179 atoms): 611 s on 16 vCPUs (AMD EPYC).", "PBEsol single point, with a search for lower electronic states, in the DFT code (179 atoms): 1,448 s on 16 vCPUs (Intel Xeon).", "RPBE single point, with a search for lower electronic states, in the DFT code (179 atoms): 402 s on 16 vCPUs (Intel Xeon).", "r²SCAN relaxations of forms, paths and saddles in the DFT code, 7 runs (95 atoms): 54 to 584 s each on 8 vCPUs (AMD EPYC 9755).", "r²SCAN single point, with a search for lower electronic states, in the DFT code, 5 runs (95 to 96 atoms): 516 to 1,099 s each on 8 vCPUs (AMD EPYC, AMD EPYC 9755).", "PBEsol single point, with a search for lower electronic states, in the DFT code, 3 runs (95 to 96 atoms): 281 to 298 s each on 8 vCPUs (AMD EPYC, AMD EPYC 9755).", "RPBE single point, with a search for lower electronic states, in the DFT code, 3 runs (95 to 96 atoms): 285 to 414 s each on 8 vCPUs (AMD EPYC, AMD EPYC 9755)."]}